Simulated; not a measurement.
{"formula": "Y6ScSe8", "space_group": "Fm-3m", "property": "orbital make-up of the electronic states", "method": {"name": "r²SCAN+rVV10, with Löwdin's projections of the states", "program": "our DFT code", "known_error": "In our tests on 61 crystals, our DFT code and VASP agreed within 0.05 eV on a centre and 1 point on a share nine times in ten, but another choice of orbitals often changes a share by 10 to 60% of itself, and typically moves a centre by 0.1 eV, or by 0.3 for an early metal's d and 0.7 for a metal's p."}, "notes": ["Our DFT code projects the states on free atoms' orbitals, made orthogonal by Löwdin's method, and our own script averages over energy, so counts and shares are approximate.", "A shell's centre is the mean energy of the middle 80% of its filled states, over all its element's atoms, and its marks are the means around their 10% and 90% points. Its count includes its share of the bonds, so a formally empty shell has one too.", "Energies are from the Fermi level, and states are counted down to −17 eV. A shell may have gaps between its marks, so its centre is a mean and needn't be a level. Weight in a distant band can pull a mark far out, and the centre too.", "Densities of states are of both spins, and are converged to about 5%, except beside narrow peaks and in dips. Those at the Fermi level are averaged over about 0.1 eV, so beside a steep edge they take in its tail.", "The rest of the states lies in shells that aren't named, such as most elements' outer s, or in no orbital, as between the atoms. Most metals' empty p shells aren't projected on, so their neighbours' counts and shares take in part of that weight.", "The d shells of Y and Sc are wide enough to take in part of the neighbours' states, so their weight in the filled states and at the Fermi level can be too high.", "These states are calculated without spin–orbit coupling, which would split Se 4p."], "structure": {"cell": {"a": 11.394}, "sites": [["Y", "24d", 0, 0.25, 0.25], ["Sc", "4a", 0, 0, 0], ["Se", "8c", 0.25, 0.25, 0.25], ["Se", "24e", 0.2451, 0, 0]], "relaxed_in": "r²SCAN+rVV10", "starting_structure": "a calculated one from the Alexandria database"}, "values": {"filled_shells": {"Y 4d": {"electrons_per_atom": 2.1, "centre_eV": null, "lower_mark_eV": null, "upper_mark_eV": -0.4}, "Sc 3d": {"electrons_per_atom": 1.7, "centre_eV": -3.41, "lower_mark_eV": null, "upper_mark_eV": -0.1}, "Se 4p": {"electrons_per_atom": 4.6, "centre_eV": -4.85, "lower_mark_eV": -6.1, "upper_mark_eV": -3.6}}, "states_at_the_fermi_level_per_eV_per_atom": 0.4, "mean_states_per_eV_per_atom_in_ranges_from_the_fermi_level": {"−1.5 to 0 eV": 0.22, "−0.3 to 0 eV": 0.36, "0 to 0.3 eV": 0.48, "0 to 1.5 eV": 0.6}, "shares_at_the_fermi_level_percent": {"Y 4d": 62, "Sc 3d": 22, "Se 4p": 9, "the rest": 6}, "states_at_the_fermi_level_per_eV_per_atom_of_its_element": {"Y 4d": 0.62, "Sc 3d": 1.33, "Se 4p": 0.067}}, "ground_state": {"method": "r²SCAN+rVV10", "program": "our DFT code", "energy_above_hull_meV_per_atom": 7, "magnetic_order": "none"}, "notes_on_the_results": {"notes": ["Part of Y 4d lies far down, among the s bands, which pull its lower mark down to −11.4 eV, and can pull its centre too, which comes out at −4.20 eV, so neither is given as a value.", "Part of Sc 3d lies far down, among the s bands, which pull its lower mark down to −8.6 eV, so that isn't given as a value.", "Within 1.5 eV of the Fermi level the density of states, per eV and atom and averaged over about 0.1 eV, is highest (0.86) at the upper end of that range. Within 1.5 eV of the Fermi level it is lowest (0.067) at the lower end of that range."]}, "run_times": {"this_property": ["Our DFT code, r²SCAN+rVV10 single point with density of states (15 atoms, 6×6×6 k-mesh, 10×10×10 k-mesh for the density of states): 26 s on 16 vCPUs (AMD EPYC)."]}}